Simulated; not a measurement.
{"formula": "FeV3O8", "space_group": "C2", "property": "Bader charges", "method": {"name": "r²SCAN+U (U = 2.5 eV on Fe and 1 eV on V), with Bader's analysis of the density", "program": "our DFT code", "known_error": "In our tests on over 100 crystals, our DFT code's and VASP's mean charges of an element differed by 0.01 e in the median, and by about 0.3 e at most, in perchlorates, where our DFT code's match a calculation with all the electrons."}, "notes": ["Sites are numbered by element in the order of the structure's list, and are given only where an element's atoms differ by 0.05 e or more.", "A Bader charge is not an oxidation state: in a salt it's usually smaller, and in an alloy it also counts how the atoms share the space.", "Our own script averages the atoms' charges, and gives any maximum of the density on a bond between two like atoms of a non-metal or metalloid to those atoms.", "The remaining notes are on the crystal's structure and ground state.", "In our tests on oxides, the gap in r²SCAN with a U missed measured ones by 0.5 eV on average, and was about as often too wide as too narrow.", "r²SCAN+U can choose the wrong magnetic order, or give one to a crystal that really has none."], "caution": "The crystal's structure or ground state is in some doubt; see the notes after the results.", "values": {"mean_charges_e": {"Fe": 1.92, "V": 2.24, "O": -1.08}, "charges_of_unlike_sites_e": {"V1": 2.07, "V2": 2.32}, "mean_basin_volumes_Å3": {"Fe": 10.2, "V": 8.4, "O": 19.3}}, "structure": {"cell": {"a": 8.136, "b": 8.177, "c": 8.127, "beta": 90.16}, "sites": [["Fe", "2a", 0, 0, 0], ["V", "2b", 0, 0.5248, 0.5], ["V", "4c", 0.2375, 0.2617, 0.7523], ["O", "4c", 0.1032, 0.131, 0.8444], ["O", "4c", 0.1274, 0.6525, 0.3668], ["O", "4c", 0.1306, 0.3957, 0.6292], ["O", "4c", 0.1563, 0.8681, 0.1021]], "relaxed_in": "r²SCAN+U (U = 2.5 eV on Fe and 1 eV on V)", "starting_structure": "a calculated one from the Alexandria database"}, "ground_state": {"method": "r²SCAN+U", "program": "our DFT code", "energy_above_hull_meV_per_atom": 91, "magnetic_order": "ferrimagnetic"}, "notes_on_the_results": {"notes": ["The basins leave out 30% of the cell, where the density is under 0.001 electrons per bohr³.", "The remaining notes are on the crystal's structure and ground state.", "The crystal's relaxation began in space group P1 with 12 atoms in the primitive cell, and ended within 0.03 Å of the higher symmetry of space group C2.", "Another structure of this formula, one from Alexandria in space group P-1, lies 73 meV per atom below the crystal."]}, "run_times": {"this_property": ["Our DFT code, r²SCAN+U single point with Bader charges (12 atoms, 150 k-points, spin-polarised): 62 s on 16 vCPUs (AMD EPYC)."]}}